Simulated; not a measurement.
{"formula": "AcMnGeO5", "space_group": "C2/c", "property": "magnetic ground state among collinear orders", "method": {"name": "r²SCAN+U (U = 1.7 eV on Mn)", "program": "dft", "known_error": "On oxides and halides with a U in our tests, it told rightly whether a magnet has a net moment or is an antiferromagnet in 158 of 184, missed measured ordered moments by 0.3 μB on average, and gave an order to 10 of 11 that really have none."}, "notes": ["The moments are spins alone, and a site's is that within a sphere whose radius is about 0.4 of its atom's shortest bond.", "The values with spin–orbit coupling rest on a further run, with no atom moved and the spins started along c. All the others leave it out.", "In our tests on oxides, the gap in r²SCAN with a U missed measured ones by 0.5 eV on average, and was about as often too wide as too narrow."], "caution": "Some of these results are doubtful; see the notes after them.", "structure": {"cell": {"a": 7.002, "b": 9.241, "c": 6.934, "beta": 108.46}, "sites": [["Mn", "4a", 0, 0, 0], ["Ac", "4e", 0, 0.3423, 0.25], ["Ge", "4e", 0, 0.6996, 0.25], ["O", "4e", 0, 0.071, 0.25], ["O", "8f", 0.1149, 0.1907, 0.6096], ["O", "8f", 0.1599, 0.4136, 0.9353]], "relaxed_in": "r²SCAN+U (U = 1.7 eV on Mn)", "starting_structure": "a guess, made by putting other elements into another crystal's structure, and relaxing or resizing it with learned potentials"}, "values": {"magnetic_order": "antiferromagnetic", "kind_of_order_is_decided_in_this_method": true, "net_moment_μB_per_formula_unit": 0.0, "site_moments_μB": {"Mn": [3.23, -3.23]}, "with_spin_orbit": {"sizes_of_spin_moments_μB": {"Mn": 3.23}}, "without_it_on_the_same_k_points": {"sizes_of_spin_moments_μB": {"Mn": 3.23}}, "list_of_orders": [{"order": "the ground state's order (spins opposed in all of the Mn–Mn pairs at 3.47 Å and all at 5.80 Å)", "energy_meV_per_magnetic_atom": -2.8}, {"order": "spins opposed in all of the Mn–Mn pairs at 3.47 Å and half at 5.80 Å", "energy_meV_per_magnetic_atom": -1.9}, {"order": "spins opposed in half of the Mn–Mn pairs at 3.47 Å and all at 5.80 Å", "energy_meV_per_magnetic_atom": -1.2}, {"order": "spins opposed in all of the Mn–Mn pairs at 3.47 Å and none at 5.80 Å", "energy_meV_per_magnetic_atom": -1.1}, {"order": "parallel spins", "energy_meV_per_magnetic_atom": 0}]}, "ground_state": {"method": "r²SCAN+U", "program": "dft", "energy_above_hull_meV_per_atom": 0}, "notes_on_the_results": {"notes": ["By their coarse meshes of k-points, the list's energies can be several meV off.", "The crystal's relaxation began in space group P-1 with 16 atoms in the primitive cell, and ended within 0.03 Å of the higher symmetry of space group C2/c.", "Spins are opposed in all of the Mn–Mn pairs at 3.47 Å. The spins form alternating (1 0 −1) layers, 2.8 Å apart.", "This is the lowest state found from nine collinear starts. The list's distances and energies, per Mn, are from rougher runs with fewer k-points, on the structure relaxed from parallel spins. With the two compared states relaxed and with the full k-points, this state lies 4.5 meV per Mn below parallel spins. The list leaves out further states, from −0.9 up.", "The electrons with a U may settle in several states, and this is the lowest that a search found in this cell."]}}